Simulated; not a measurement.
{"formula": "Sr3Mg2Bi4", "space_group": "C2/m", "property": "orbital make-up of the electronic states", "method": {"name": "r²SCAN+rVV10, with Löwdin's projections of the states", "program": "our DFT code", "known_error": "In our tests on 61 crystals, our DFT code and VASP agreed within 0.05 eV on a centre and 1 point on a share nine times in ten, but another choice of orbitals often changes a share by 10 to 60% of itself, and typically moves a centre by 0.1 eV, or by 0.3 for an early metal's d and 0.7 for a metal's p."}, "notes": ["Our DFT code projects the states on free atoms' orbitals, made orthogonal by Löwdin's method, and our own script averages over energy, so counts and shares are approximate.", "A shell's centre is the mean energy of the middle 80% of its filled states, over all its element's atoms, and its marks are the means around their 10% and 90% points. Its count includes its share of the bonds, so a formally empty shell has one too.", "Energies are from the Fermi level, and states are counted down to −17 eV. A shell may have gaps between its marks, so its centre is a mean and needn't be a level. Weight in a distant band can pull a mark far out, and the centre too.", "Densities of states are of both spins, and are converged to about 5%, except beside narrow peaks and in dips. Those at the Fermi level are averaged over about 0.1 eV, so beside a steep edge they take in its tail.", "The rest of the states lies in shells that aren't named, such as most elements' outer s, or in no orbital, as between the atoms. Most metals' empty p shells aren't projected on, so their neighbours' counts and shares take in part of that weight.", "The empty d shell of Sr is projected on for the shares, and not for the counts.", "The d shell of Sr is wide enough to take in part of the neighbours' states, so its weight at the Fermi level can be too high.", "These states are calculated without spin–orbit coupling, which would split Bi 6p."], "structure": {"cell": {"a": 14.62, "b": 4.584, "c": 10.176, "beta": 118.95}, "sites": [["Sr", "2a", 0, 0, 0], ["Sr", "4i", 0.379, 0, 0.2969], ["Mg", "4i", 0.3078, 0, 0.6385], ["Bi", "4i", 0.0835, 0, 0.3962], ["Bi", "4i", 0.3065, 0, 0.9242]], "relaxed_in": "r²SCAN+rVV10", "starting_structure": "a calculated one from the Alexandria database"}, "values": {"filled_shells": {"Bi 6s": {"electrons_per_atom": 1.9, "centre_eV": -10.51, "lower_mark_eV": -11.0, "upper_mark_eV": -8.7}, "Bi 6p": {"electrons_per_atom": 4.6, "centre_eV": -1.89, "lower_mark_eV": -3.6, "upper_mark_eV": -0.5}}, "states_at_the_fermi_level_per_eV_per_atom": 0.59, "mean_states_per_eV_per_atom_in_ranges_from_the_fermi_level": {"−1.5 to 0 eV": 0.64, "−0.3 to 0 eV": 0.53, "0 to 0.3 eV": 0.41, "0 to 1.5 eV": 0.16}, "shares_at_the_fermi_level_percent": {"Bi 6p": 71, "Sr 4d": 19, "Bi 6s": 3, "the rest": 8}, "states_at_the_fermi_level_per_eV_per_atom_of_its_element": {"Sr 4d": 0.33, "Bi 6s": 0.034, "Bi 6p": 0.94}}, "ground_state": {"method": "r²SCAN+rVV10", "program": "our DFT code", "energy_above_hull_meV_per_atom": 98, "magnetic_order": "none"}, "notes_on_the_results": {"notes": ["Within 1.5 eV of the Fermi level the density of states, per eV and atom and averaged over about 0.1 eV, is highest (0.98) at −1.25 eV. It stays above half of that from −1.73 to −0.68 eV, which reaches beyond those 1.5 eV. Unaveraged, it is under 0.002, as in a gap or a very light band, from about +0.93 to +1.18 eV.", "The remaining notes are on the crystal's structure and ground state.", "Another structure of this formula, one from Alexandria in space group C2/m too but with its atoms arranged differently, lies 73 meV per atom below the crystal."]}, "run_times": {"this_property": ["Our DFT code, r²SCAN+rVV10 single point with density of states, 2 runs (9 atoms, 9×9×9 k-mesh, 16×16×16 k-mesh for the density of states): 3.2 to 3.4 min each on 16 vCPUs (Intel Xeon).", "Of these, the runs added for the analysis of the shells (methods run: r²SCAN+rVV10) used 51 vCPU-minutes.", "Of these, the runs added for the analysis of the Fermi level (methods run: r²SCAN+rVV10) used 54 vCPU-minutes.", "A calculation may also rest on runs that weren't added for it."]}}